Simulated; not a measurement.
{"series": "recombinative desorption, as the face changes (reaction: H* + H* → H₂(g); crystal: InP; cover of the other sites: none)", "what_changes": "the face", "about": "These values are gathered from the members' own records, and the series may have further members that aren't given here. A pair of members is compared in the methods that have both. The methods disagree on it if two put it in opposite orders, each by more than any stated margin, and it's otherwise too close to tell if one is within that margin. Signs are counted likewise. A percentage is null where the mean size is within the margin. Agreement between methods doesn't show that they're right.", "quantities": [{"quantity": "the barrier from the lowest earlier minimum on the surface to the saddle, in eV", "methods_and_checks": ["Plane-wave PAW DFT on slabs in the DFT code, with no zero-point terms. A learned potential proposed the structures, r²SCAN+rVV10 converged them, and any other method is a single point on those. This sort of step missed our check against measurements. Against 6 measured barriers to the desorption of H₂ from Si, Ge and diamond, and of HCl and HBr from Ge, with zero-point terms added and the lowest of our mechanisms for each, r²SCAN+rVV10 was off by 0.33 eV on average (15% of their mean size), and too high in 4. On the same structures the error was 0.34 eV (15%) in HSE06-D3(BJ), 0.43 eV (19%) in rev-vdW-DF2, 0.49 eV (21%) in RPBE. Of 8 differences over 0.3 eV between those cases, r²SCAN+rVV10 had the right sign in 8, and was off by 0.63 eV (39%) on average. Most of the references rest on desorption peaks with an assumed prefactor, and are uncertain by about 15%. The largest misses, on diamond, are each for one mechanism. RPBE has no dispersion term, so can put a state that dispersion binds, as it does a large adsorbed molecule, far too high. The methods' agreement is therefore also counted without it."], "members": [{"member": "(001)-2×4 with mixed dimers, at the two atoms of one dimer (In–H and P–H)", "r²SCAN+rVV10": 1.34, "HSE06-D3(BJ)": 1.42, "rev-vdW-DF2": 1.29, "RPBE": 1.32, "ωB97M-V": 1.67}, {"member": "(110), at two bonded surface atoms (In–H and P–H)", "note": "Its own record lists a doubt.", "r²SCAN+rVV10": 1.65, "HSE06-D3(BJ)": 1.74, "rev-vdW-DF2": 1.58, "RPBE": 1.56, "ωB97M-V": 1.96}, {"member": "(111)A-2×2, at two bonded surface atoms (In–H and P–H)", "note": "Its own record lists a doubt.", "r²SCAN+rVV10": 1.58, "HSE06-D3(BJ)": 1.67, "rev-vdW-DF2": 1.48, "RPBE": 1.55, "ωB97M-V": 1.89}], "agreement": {"margin": 0.03, "all methods but RPBE": {"on_each_member's_sign": {"agree": 3, "disagree": 0}, "on_each_pair's_order": {"agree": 3, "disagree": 0}}, "all methods": {"on_each_member's_sign": {"agree": 3, "disagree": 0}, "on_each_pair's_order": {"agree": 2, "disagree": 0, "too_close_to_tell": 1}}, "HSE06-D3(BJ) against r²SCAN+rVV10": {"on_each_member's_sign": {"agree": 3, "disagree": 0}, "on_each_pair's_order": {"agree": 3, "disagree": 0}, "mean_difference": 0.0867, "mean_absolute_difference_as_percent_of_the_mean_size": 5.7, "mean_absolute_difference_in_changes_between_members_as_percent_of_their_mean_size": 3.2}, "rev-vdW-DF2 against r²SCAN+rVV10": {"on_each_member's_sign": {"agree": 3, "disagree": 0}, "on_each_pair's_order": {"agree": 3, "disagree": 0}, "mean_difference": -0.0733, "mean_absolute_difference_as_percent_of_the_mean_size": 4.8, "mean_absolute_difference_in_changes_between_members_as_percent_of_their_mean_size": 16.1}, "ωB97M-V against r²SCAN+rVV10": {"on_each_member's_sign": {"agree": 3, "disagree": 0}, "on_each_pair's_order": {"agree": 3, "disagree": 0}, "mean_difference": 0.317, "mean_absolute_difference_as_percent_of_the_mean_size": 20.8, "mean_absolute_difference_in_changes_between_members_as_percent_of_their_mean_size": 6.5}, "RPBE against r²SCAN+rVV10": {"on_each_member's_sign": {"agree": 3, "disagree": 0}, "on_each_pair's_order": {"agree": 2, "disagree": 0, "too_close_to_tell": 1}, "mean_difference": -0.0467, "mean_absolute_difference_as_percent_of_the_mean_size": 3.1, "mean_absolute_difference_in_changes_between_members_as_percent_of_their_mean_size": 22.6}}}, {"quantity": "the largest rise on the whole way from the reactants to the products, any desorption included, in eV", "methods_and_checks": ["Plane-wave PAW DFT on slabs in the DFT code, with no zero-point terms. A learned potential proposed the structures, r²SCAN+rVV10 converged them, and any other method is a single point on those. This sort of step missed our check against measurements. Against 6 measured barriers to the desorption of H₂ from Si, Ge and diamond, and of HCl and HBr from Ge, with zero-point terms added and the lowest of our mechanisms for each, r²SCAN+rVV10 was off by 0.33 eV on average (15% of their mean size), and too high in 4. On the same structures the error was 0.34 eV (15%) in HSE06-D3(BJ), 0.43 eV (19%) in rev-vdW-DF2, 0.49 eV (21%) in RPBE. Of 8 differences over 0.3 eV between those cases, r²SCAN+rVV10 had the right sign in 8, and was off by 0.63 eV (39%) on average. Most of the references rest on desorption peaks with an assumed prefactor, and are uncertain by about 15%. The largest misses, on diamond, are each for one mechanism. RPBE has no dispersion term, so can put a state that dispersion binds, as it does a large adsorbed molecule, far too high. The methods' agreement is therefore also counted without it."], "members": [{"member": "(001)-2×4 with mixed dimers, at the two atoms of one dimer (In–H and P–H)", "r²SCAN+rVV10": 1.34, "HSE06-D3(BJ)": 1.42, "rev-vdW-DF2": 1.29, "RPBE": 1.32, "ωB97M-V": 1.67}, {"member": "(110), at two bonded surface atoms (In–H and P–H)", "note": "Its own record lists a doubt.", "r²SCAN+rVV10": 1.65, "HSE06-D3(BJ)": 1.74, "rev-vdW-DF2": 1.58, "RPBE": 1.56, "ωB97M-V": 1.96}, {"member": "(111)A-2×2, at two bonded surface atoms (In–H and P–H)", "note": "Its own record lists a doubt.", "r²SCAN+rVV10": 1.58, "HSE06-D3(BJ)": 1.67, "rev-vdW-DF2": 1.48, "RPBE": 1.55, "ωB97M-V": 1.89}], "agreement": {"margin": 0.03, "all methods but RPBE": {"on_each_member's_sign": {"agree": 3, "disagree": 0}, "on_each_pair's_order": {"agree": 3, "disagree": 0}}, "all methods": {"on_each_member's_sign": {"agree": 3, "disagree": 0}, "on_each_pair's_order": {"agree": 2, "disagree": 0, "too_close_to_tell": 1}}, "HSE06-D3(BJ) against r²SCAN+rVV10": {"on_each_member's_sign": {"agree": 3, "disagree": 0}, "on_each_pair's_order": {"agree": 3, "disagree": 0}, "mean_difference": 0.0867, "mean_absolute_difference_as_percent_of_the_mean_size": 5.7, "mean_absolute_difference_in_changes_between_members_as_percent_of_their_mean_size": 3.2}, "rev-vdW-DF2 against r²SCAN+rVV10": {"on_each_member's_sign": {"agree": 3, "disagree": 0}, "on_each_pair's_order": {"agree": 3, "disagree": 0}, "mean_difference": -0.0733, "mean_absolute_difference_as_percent_of_the_mean_size": 4.8, "mean_absolute_difference_in_changes_between_members_as_percent_of_their_mean_size": 16.1}, "ωB97M-V against r²SCAN+rVV10": {"on_each_member's_sign": {"agree": 3, "disagree": 0}, "on_each_pair's_order": {"agree": 3, "disagree": 0}, "mean_difference": 0.317, "mean_absolute_difference_as_percent_of_the_mean_size": 20.8, "mean_absolute_difference_in_changes_between_members_as_percent_of_their_mean_size": 6.5}, "RPBE against r²SCAN+rVV10": {"on_each_member's_sign": {"agree": 3, "disagree": 0}, "on_each_pair's_order": {"agree": 2, "disagree": 0, "too_close_to_tell": 1}, "mean_difference": -0.0467, "mean_absolute_difference_as_percent_of_the_mean_size": 3.1, "mean_absolute_difference_in_changes_between_members_as_percent_of_their_mean_size": 22.6}}}, {"quantity": "the reaction energy, in eV", "methods_and_checks": ["Plane-wave PAW DFT on slabs in the DFT code, with no zero-point terms. A learned potential proposed the structures, r²SCAN+rVV10 converged them, and any other method is a single point on those. This sort of step missed our check against measurements. Against 6 measured barriers to the desorption of H₂ from Si, Ge and diamond, and of HCl and HBr from Ge, with zero-point terms added and the lowest of our mechanisms for each, r²SCAN+rVV10 was off by 0.33 eV on average (15% of their mean size), and too high in 4. On the same structures the error was 0.34 eV (15%) in HSE06-D3(BJ), 0.43 eV (19%) in rev-vdW-DF2, 0.49 eV (21%) in RPBE. Of 8 differences over 0.3 eV between those cases, r²SCAN+rVV10 had the right sign in 8, and was off by 0.63 eV (39%) on average. Most of the references rest on desorption peaks with an assumed prefactor, and are uncertain by about 15%. The largest misses, on diamond, are each for one mechanism. RPBE has no dispersion term, so can put a state that dispersion binds, as it does a large adsorbed molecule, far too high. The methods' agreement is therefore also counted without it."], "members": [{"member": "(001)-2×4 with mixed dimers, at the two atoms of one dimer (In–H and P–H)", "r²SCAN+rVV10": 0.35, "HSE06-D3(BJ)": 0.41, "rev-vdW-DF2": 0.2, "RPBE": 0.1, "ωB97M-V": 0.46}, {"member": "(110), at two bonded surface atoms (In–H and P–H)", "note": "Its own record lists a doubt.", "r²SCAN+rVV10": 0.28, "HSE06-D3(BJ)": 0.35, "rev-vdW-DF2": 0.16, "RPBE": 0.0, "ωB97M-V": 0.38}, {"member": "(111)A-2×2, at two bonded surface atoms (In–H and P–H)", "note": "Its own record lists a doubt.", "r²SCAN+rVV10": 0.13, "HSE06-D3(BJ)": 0.19, "rev-vdW-DF2": -0.04, "RPBE": -0.12, "ωB97M-V": 0.2}], "agreement": {"margin": 0.03, "all methods but RPBE": {"on_each_member's_sign": {"agree": 2, "disagree": 1}, "on_each_pair's_order": {"agree": 3, "disagree": 0}}, "all methods": {"on_each_member's_sign": {"agree": 1, "disagree": 1, "too_close_to_tell": 1}, "on_each_pair's_order": {"agree": 3, "disagree": 0}}, "HSE06-D3(BJ) against r²SCAN+rVV10": {"on_each_member's_sign": {"agree": 3, "disagree": 0}, "on_each_pair's_order": {"agree": 3, "disagree": 0}, "mean_difference": 0.0633, "mean_absolute_difference_as_percent_of_the_mean_size": 25.0, "mean_absolute_difference_in_changes_between_members_as_percent_of_their_mean_size": 4.5}, "rev-vdW-DF2 against r²SCAN+rVV10": {"on_each_member's_sign": {"agree": 2, "disagree": 1}, "on_each_pair's_order": {"agree": 3, "disagree": 0}, "mean_difference": -0.147, "mean_absolute_difference_as_percent_of_the_mean_size": 57.9, "mean_absolute_difference_in_changes_between_members_as_percent_of_their_mean_size": 22.7}, "ωB97M-V against r²SCAN+rVV10": {"on_each_member's_sign": {"agree": 3, "disagree": 0}, "on_each_pair's_order": {"agree": 3, "disagree": 0}, "mean_difference": 0.0933, "mean_absolute_difference_as_percent_of_the_mean_size": 36.8, "mean_absolute_difference_in_changes_between_members_as_percent_of_their_mean_size": 18.2}, "RPBE against r²SCAN+rVV10": {"on_each_member's_sign": {"agree": 1, "disagree": 1, "too_close_to_tell": 1}, "on_each_pair's_order": {"agree": 3, "disagree": 0}, "mean_difference": -0.26, "mean_absolute_difference_as_percent_of_the_mean_size": 102.6, "mean_absolute_difference_in_changes_between_members_as_percent_of_their_mean_size": 13.6}}}]}